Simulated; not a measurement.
{"material": "amorphous Lu₀.₇Ba₀.₃O₁.₃₅ on 4H-SiC", "family": "amorphous insulators on GaN and silicon carbide", "design": {"channel": "4H-SiC", "host": "Lu", "guest": "Ba", "share": 0.3, "nitrogen": 0}, "what": "one cell of amorphous Lu₀.₇Ba₀.₃O₁.₃₅", "formula": "Ba12Lu28O54", "method": "Quenched from the melt with the learned potential PET-MAD, which also gave the vibrations, and relaxed with its cell in r²SCAN (our DFT code). The gap with vibrations is from one snapshot, so its difference from the gap at rest is noisy. A gap is at Γ. It passes over one filled level for every 20 anions, and up to as many empty ones that are spread over fewer than ten atoms. The optical permittivity is from r²SCAN in VASP.", "check_against_measurements": {"summary": "Barriers for holes were compared with 18 photoemission values from three groups, mostly of simple oxides on GaN. A change of insulator within one group's values was 0.63 eV off, against 1.03 eV for predicting no change, but among the metal oxides alone it was hardly better than predicting no change. Barriers for electrons failed the same check (1.6 eV off, no better than no change), and oxynitrides, the interface's own dipole and the other properties are unchecked.", "properties": {"barrier for holes": {"bar": "missed, with an error in a change of 0.63 eV, where 0.5 was allowed and predicting no change gives 1.03", "least_change_taken_as_resolved": "0.65 eV"}}, "failed": {"barrier for electrons": "an error in a change of 1.63 eV, against a bar of 0.50 and 1.60 for predicting no change"}}, "known_limit": "Against 12 measured cases on GaN and SiC, ten of this method's conduction edges were within about 0.8 eV, as often high as low. MgO's was about 3 eV too low, and that of an oxide of Al and Ti 1.5 eV too high. So a change in the barrier for electrons between insulators was no better than predicting none.", "caveats": ["By our own rule, a cell is partly crystallised if its cations' strongest Bragg peak is over half a perfect crystal's. Glassy ones have 0.15 to 0.4 of it, and some lie between.", "The hybrid's gaps of these glasses can miss those of real films by about 2 eV either way. Silica's is 9.9 eV against a measured 8.9 (Afanas'ev and Stesmans, 2000), and MgO's barriers on GaN are 2.3 eV for holes and 0.1 for electrons, against a measured 1.2 and 2.8 (Supardan and colleagues, 2019)."], "quench_ps": 14.1, "partly_crystallised": false, "density_g_cm3": 7.625, "optical_permittivity_zz": 3.54, "gap_ev": {"r2scan": 3.224, "hse06": 4.299, "dielectric_dependent_pbe0": 5.317, "dielectric_dependent_pbe0_with_vibrations": 5.157}, "cations": {"Ba": {"anions_around": 5.5, "median_bond_angstrom": 2.705}, "Lu": {"anions_around": 5.536, "median_bond_angstrom": 2.203}}, "largest_force_left_ev_angstrom": 0.014, "structure_from_learned_potential": {"lattice_angstrom": [[11.729, 0.0, 0.0], [0.0, 11.729, 0.0], [0.0, 0.0, 11.729]], "sites_fractional": [["O", 0.3992, 0.984, 0.2016], ["Lu", 0.2693, 0.0477, 0.587], ["Lu", 0.6669, 0.6231, 0.4461], ["O", 0.5103, 0.3122, 0.9795], ["Lu", 0.8693, 0.3365, 0.7837], ["Lu", 0.9977, 0.0951, 0.5431], ["O", 0.7995, 0.1653, 0.8365], ["O", 0.1446, 0.1804, 0.6136], ["O", 0.4815, 0.2532, 0.2104], ["O", 0.7489, 0.4973, 0.5623], ["Ba", 0.0097, 0.7934, 0.425], ["O", 0.2262, 0.9205, 0.7054], ["Lu", 0.9104, 0.6104, 0.1996], ["O", 0.0005, 0.4395, 0.2435], ["Lu", 0.6069, 0.4555, 0.9472], ["Ba", 0.0882, 0.5322, 0.9064], ["Ba", 0.1255, 0.1604, 0.8393], ["O", 0.6157, 0.1249, 0.4546], ["Lu", 0.4833, 0.1052, 0.3181], ["O", 0.7037, 0.9669, 0.7432], ["Lu", 0.6085, 0.4519, 0.6623], ["Ba", 0.9181, 0.2977, 0.1083], ["O", 0.647, 0.9848, 0.2575], ["O", 0.2819, 0.4733, 0.9703], ["O", 0.2805, 0.438, 0.2446], ["Lu", 0.7702, 0.0014, 0.9103], ["O", 0.753, 0.2239, 0.2428], ["O", 0.7772, 0.549, 0.3151], ["Lu", 0.8968, 0.5995, 0.6201], ["O", 0.468, 0.3953, 0.5622], ["Ba", 0.4018, 0.6762, 0.2391], ["O", 0.424, 0.7836, 0.012], ["O", 0.2393, 0.2153, 0.0764], ["O", 0.1403, 0.9944, 0.4573], ["O", 0.8212, 0.003, 0.5251], ["O", 0.7312, 0.6497, 0.1078], ["O", 0.1617, 0.9957, 0.2079], ["O", 0.0778, 0.6729, 0.2503], ["Lu", 0.2719, 0.0428, 0.0722], ["Lu", 0.3942, 0.4099, 0.3916], ["Ba", 0.5242, 0.1547, 0.8386], ["Ba", 0.5825, 0.8975, 0.5066], ["O", 0.6334, 0.2604, 0.6633], ["O", 0.0115, 0.5471, 0.4827], ["O", 0.9742, 0.4783, 0.7257], ["Lu", 0.627, 0.2329, 0.1126], ["O", 0.5317, 0.5184, 0.3412], ["Lu", 0.7701, 0.0873, 0.3542], ["Lu", 0.809, 0.7273, 0.9521], ["O", 0.409, 0.0114, 0.9528], ["O", 0.2657, 0.761, 0.391], ["O", 0.9492, 0.1593, 0.3764], ["O", 0.1722, 0.9562, 0.9392], ["O", 0.6931, 0.8589, 0.0206], ["O", 0.2463, 0.7067, 0.8452], ["Lu", 0.3347, 0.8729, 0.8523], ["Ba", 0.1411, 0.3961, 0.6139], ["O", 0.7666, 0.716, 0.7752], ["O", 0.5171, 0.5688, 0.8255], ["O", 0.9525, 0.6448, 0.0243], ["Ba", 0.1557, 0.2019, 0.2995], ["O", 0.7893, 0.745, 0.5281], ["O", 0.9752, 0.9944, 0.7048], ["O", 0.9129, 0.8767, 0.9119], ["Lu", 0.1357, 0.5283, 0.3323], ["Ba", 0.318, 0.6931, 0.5914], ["Lu", 0.4894, 0.2208, 0.5571], ["O", 0.3882, 0.1441, 0.6777], ["Lu", 0.3561, 0.3605, 0.0898], ["O", 0.8987, 0.2399, 0.6222], ["O", 0.9985, 0.3171, 0.9076], ["O", 0.3672, 0.2244, 0.413], ["Lu", 0.0723, 0.8684, 0.7881], ["O", 0.4943, 0.5344, 0.0792], ["Lu", 0.587, 0.7163, 0.7484], ["O", 0.595, 0.7496, 0.3279], ["Lu", 0.3822, 0.6168, 0.9402], ["O", 0.7148, 0.3939, 0.0822], ["O", 0.8804, 0.7982, 0.2439], ["O", 0.72, 0.4345, 0.812], ["O", 0.9938, 0.7539, 0.6692], ["Lu", 0.8384, 0.8621, 0.6635], ["Lu", 0.7112, 0.8148, 0.2069], ["Lu", 0.5262, 0.937, 0.0655], ["Ba", 0.0508, 0.8414, 0.0987], ["O", 0.6381, 0.0806, 0.0156], ["Ba", 0.8585, 0.3696, 0.4175], ["O", 0.5539, 0.6418, 0.5931], ["O", 0.3944, 0.9937, 0.4517], ["O", 0.2593, 0.5009, 0.4716], ["Lu", 0.7585, 0.1293, 0.6599], ["Lu", 0.6434, 0.5183, 0.1965], ["O", 0.4603, 0.8349, 0.7262], ["Lu", 0.2662, 0.9279, 0.3423]]}, "structure_after_r2scan": {"lattice_angstrom": [[11.392, 0.185, 0.302], [0.185, 12.044, 0.076], [0.302, 0.076, 11.774]], "sites_fractional": [["O", 0.3979, 0.0026, 0.1848], ["Lu", 0.2804, 0.0392, 0.5792], ["Lu", 0.649, 0.6198, 0.4489], ["O", 0.5141, 0.3229, 0.9705], ["Lu", 0.8796, 0.3449, 0.7746], ["Lu", 0.0028, 0.0936, 0.5401], ["O", 0.8259, 0.1644, 0.8511], ["O", 0.1562, 0.1697, 0.6219], ["O", 0.4937, 0.2605, 0.2005], ["O", 0.7411, 0.5042, 0.5728], ["Ba", 0.0234, 0.797, 0.4205], ["O", 0.2328, 0.9075, 0.6914], ["Lu", 0.9102, 0.6128, 0.2142], ["O", 0.0018, 0.4363, 0.2582], ["Lu", 0.6118, 0.4621, 0.9473], ["Ba", 0.0822, 0.5356, 0.8986], ["Ba", 0.0667, 0.1339, 0.8292], ["O", 0.6304, 0.1667, 0.4182], ["Lu", 0.4923, 0.1114, 0.3047], ["O", 0.7087, 0.9783, 0.7693], ["Lu", 0.593, 0.4436, 0.6691], ["Ba", 0.9413, 0.3063, 0.1037], ["O", 0.65, 0.9834, 0.2828], ["O", 0.2776, 0.4829, 0.9761], ["O", 0.2835, 0.4313, 0.2558], ["Lu", 0.7751, 0.007, 0.9284], ["O", 0.7876, 0.1756, 0.1819], ["O", 0.7677, 0.5388, 0.3195], ["Lu", 0.8926, 0.6034, 0.6215], ["O", 0.4395, 0.3774, 0.5893], ["Ba", 0.3899, 0.6728, 0.244], ["O", 0.4093, 0.7872, 0.0107], ["O", 0.2383, 0.2237, 0.0865], ["O", 0.1488, 0.0088, 0.4488], ["O", 0.8171, 0.0085, 0.5319], ["O", 0.7222, 0.6569, 0.1233], ["O", 0.1542, 0.9869, 0.1972], ["O", 0.0966, 0.6656, 0.242], ["Lu", 0.2582, 0.0522, 0.0616], ["Lu", 0.3901, 0.4098, 0.4025], ["Ba", 0.5056, 0.1623, 0.8367], ["Ba", 0.5839, 0.9165, 0.5117], ["O", 0.6398, 0.2556, 0.6616], ["O", 0.983, 0.5858, 0.461], ["O", 0.9862, 0.4763, 0.7032], ["Lu", 0.6397, 0.2346, 0.0921], ["O", 0.5226, 0.5205, 0.3481], ["Lu", 0.7839, 0.0936, 0.3414], ["Lu", 0.8049, 0.7329, 0.9662], ["O", 0.4002, 0.0093, 0.9367], ["O", 0.2616, 0.7761, 0.3947], ["O", 0.95, 0.1716, 0.383], ["O", 0.1656, 0.9602, 0.9288], ["O", 0.6952, 0.8689, 0.0402], ["O", 0.2282, 0.7188, 0.851], ["Lu", 0.3359, 0.8728, 0.8445], ["Ba", 0.1965, 0.373, 0.6479], ["O", 0.7686, 0.7096, 0.7954], ["O", 0.5162, 0.5657, 0.8235], ["O", 0.9491, 0.6413, 0.0339], ["Ba", 0.1663, 0.2125, 0.3049], ["O", 0.733, 0.7491, 0.5711], ["O", 0.9736, 0.9871, 0.699], ["O", 0.9164, 0.8712, 0.9111], ["Lu", 0.1285, 0.5256, 0.3398], ["Ba", 0.3113, 0.6945, 0.5928], ["Lu", 0.504, 0.2162, 0.5483], ["O", 0.4357, 0.0916, 0.6498], ["Lu", 0.3574, 0.3668, 0.0925], ["O", 0.911, 0.235, 0.6308], ["O", 0.0085, 0.3315, 0.8959], ["O", 0.3723, 0.2296, 0.4154], ["Lu", 0.076, 0.8544, 0.7829], ["O", 0.488, 0.5395, 0.0795], ["Lu", 0.6003, 0.6979, 0.7203], ["O", 0.5822, 0.7527, 0.3432], ["Lu", 0.3789, 0.6219, 0.942], ["O", 0.7207, 0.3981, 0.0822], ["O", 0.8791, 0.7899, 0.2561], ["O", 0.7187, 0.4283, 0.8044], ["O", 0.9889, 0.7541, 0.6633], ["Lu", 0.8301, 0.8638, 0.6783], ["Lu", 0.705, 0.8197, 0.2225], ["Lu", 0.5137, 0.9355, 0.052], ["Ba", 0.0688, 0.8238, 0.0882], ["O", 0.6176, 0.0822, 0.0058], ["Ba", 0.8615, 0.3754, 0.4348], ["O", 0.5238, 0.6073, 0.5903], ["O", 0.4, 0.0009, 0.4282], ["O", 0.2441, 0.4971, 0.4825], ["Lu", 0.7705, 0.1284, 0.6782], ["Lu", 0.6405, 0.5174, 0.1976], ["O", 0.4695, 0.8165, 0.7221], ["Lu", 0.2709, 0.9355, 0.3284]]}, "run_times": ["r²SCAN and HSE06 on the channel's crystal in our DFT code (8 atoms): 8 s on 16 vCPUs (Intel Xeon).", "melt, quench and vibrations of the glass with PET-MAD, 6 runs (94 atoms): 1,354 to 1,436 s each on 4 vCPUs (AMD EPYC).", "r²SCAN relaxation of the glass in our DFT code, 6 runs (94 atoms): 343 to 1,235 s each on 16 vCPUs (AMD EPYC, Intel Xeon).", "levels of the glass in our DFT code, once with HSE06 and twice with dielectric-dependent PBE0, 6 runs (94 atoms): 731 to 1,010 s each on 16 vCPUs (Intel Xeon).", "melt and quench of the insulator on the channel with PET-MAD, 10 runs (274 atoms): 994 to 2,173 s each on 16 vCPUs (AMD EPYC).", "r²SCAN relaxation of the stack in our DFT code, 10 runs (370 atoms): 342 to 530 s each on 16 vCPUs (AMD EPYC, Intel Xeon)."]}